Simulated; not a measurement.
{"material": "amorphous Ga₂O₃ on GaN", "family": "amorphous insulators on GaN and silicon carbide", "design": {"channel": "GaN", "host": "Ga", "guest": null, "share": 0.1, "nitrogen": 0}, "what": "one periodic stack of amorphous Ga₂O₃ and GaN(0001), with two interfaces", "formula": "Ga172H18N120O87", "method": "Quenched from the melt with the learned potential PET-MAD, and partly relaxed in r²SCAN with the channel's inner planes held. The barriers use this stack's line-up, HSE06 edges for the channel, and dielectric-dependent PBE0 edges for the vibrating glass. The channel is two mirrored halves, whose backs are capped with hydrogen and face each other across a gap.", "check_against_measurements": {"summary": "Barriers for holes were compared with 18 photoemission values from three groups, mostly of simple oxides on GaN. A change of insulator within one group's values was 0.63 eV off, against 1.03 eV for predicting no change, but among the metal oxides alone it was hardly better than predicting no change. Barriers for electrons failed the same check (1.6 eV off, no better than no change), and oxynitrides, the interface's own dipole and the other properties are unchecked.", "properties": {"barrier for holes": {"bar": "missed, with an error in a change of 0.63 eV, where 0.5 was allowed and predicting no change gives 1.03", "least_change_taken_as_resolved": "0.65 eV"}}, "failed": {"barrier for electrons": "an error in a change of 1.63 eV, against a bar of 0.50 and 1.60 for predicting no change"}}, "caveats": ["The hybrid's gaps of these glasses can miss those of real films by about 2 eV either way. Silica's is 9.9 eV against a measured 8.9 (Afanas'ev and Stesmans, 2000), and MgO's barriers on GaN are 2.3 eV for holes and 0.1 for electrons, against a measured 1.2 and 2.8 (Supardan and colleagues, 2019)."], "caution": "Some of these results are doubtful; see the notes after them.", "against_photoemission": "In this design's mean, the insulator's conduction edge over the channel's valence edge is 0.14 eV below one group's measured value, and the barrier for holes is 0.17 eV below one group's measured value.", "quench_ps": 13.8, "barriers_ev": {"electrons": 0.098, "holes": 1.434}, "r2scan_gap_at_one_k_point_ev": 2.355, "largest_force_left_ev_angstrom": 0.055, "structure_from_learned_potential": {"lattice_angstrom": [[9.567, 5.524, 0.0], [-9.567, 5.524, 0.0], [0.0, 0.0, 47.159]], "sites_fractional": [["Ga", 0.9994, 0.4989, 0.5972], ["Ga", 0.165, 0.833, 0.5968], ["Ga", 0.0025, 0.9999, 0.5941], ["Ga", 0.1658, 0.3309, 0.5919], ["Ga", 0.3369, 0.6614, 0.5939], ["Ga", 0.3314, 0.1665, 0.5944], ["Ga", 0.5069, 0.5011, 0.594], ["Ga", 0.6714, 0.8384, 0.5945], ["Ga", 0.4945, 0.9958, 0.5944], ["Ga", 0.6689, 0.3331, 0.5965], ["Ga", 0.8371, 0.6702, 0.5954], ["Ga", 0.837, 0.1674, 0.5925], ["N", 0.1687, 0.666, 0.5836], ["N", 0.3303, 0.9981, 0.5812], ["N", 0.1663, 0.1643, 0.5798], ["N", 0.3379, 0.4978, 0.5802], ["N", 0.5007, 0.8322, 0.5811], ["N", 0.5027, 0.3315, 0.5818], ["N", 0.6703, 0.6706, 0.5815], ["N", 0.8368, 0.0005, 0.5802], ["N", 0.6641, 0.1644, 0.5822], ["N", 0.8339, 0.5005, 0.582], ["N", 0.0017, 0.8327, 0.5811], ["N", 0.002, 0.3378, 0.5803], ["Ga", 0.1664, 0.6665, 0.541], ["Ga", 0.3323, 0.9993, 0.5401], ["Ga", 0.1665, 0.1658, 0.5392], ["Ga", 0.3343, 0.4999, 0.5393], ["Ga", 0.5003, 0.8333, 0.5398], ["Ga", 0.5005, 0.3328, 0.5402], ["Ga", 0.6675, 0.6675, 0.5401], ["Ga", 0.834, 0.9998, 0.5394], ["Ga", 0.6658, 0.1667, 0.5403], ["Ga", 0.8335, 0.5, 0.5406], ["Ga", 0.0004, 0.8331, 0.54], ["Ga", 0.0005, 0.3349, 0.5395], ["N", 0.0, 0.5, 0.5263], ["N", 0.1667, 0.8333, 0.5263], ["N", 0.0, 0.0, 0.5263], ["N", 0.1667, 0.3333, 0.5263], ["N", 0.3333, 0.6667, 0.5263], ["N", 0.3333, 0.1667, 0.5263], ["N", 0.5, 0.5, 0.5263], ["N", 0.6667, 0.8333, 0.5263], ["N", 0.5, 0.0, 0.5263], ["N", 0.6667, 0.3333, 0.5263], ["N", 0.8333, 0.6667, 0.5263], ["N", 0.8333, 0.1667, 0.5263], ["Ga", 0.0, 0.5, 0.4848], ["Ga", 0.1667, 0.8333, 0.4848], ["Ga", 0.0, 0.0, 0.4848], ["Ga", 0.1667, 0.3333, 0.4848], ["Ga", 0.3333, 0.6667, 0.4848], ["Ga", 0.3333, 0.1667, 0.4848], ["Ga", 0.5, 0.5, 0.4848], ["Ga", 0.6667, 0.8333, 0.4848], ["Ga", 0.5, 0.0, 0.4848], ["Ga", 0.6667, 0.3333, 0.4848], ["Ga", 0.8333, 0.6667, 0.4848], ["Ga", 0.8333, 0.1667, 0.4848], ["N", 0.1667, 0.6667, 0.4712], ["N", 0.3333, 1.0, 0.4712], ["N", 0.1667, 0.1667, 0.4712], ["N", 0.3333, 0.5, 0.4712], ["N", 0.5, 0.8333, 0.4712], ["N", 0.5, 0.3333, 0.4712], ["N", 0.6667, 0.6667, 0.4712], ["N", 0.8333, 1.0, 0.4712], ["N", 0.6667, 0.1667, 0.4712], ["N", 0.8333, 0.5, 0.4712], ["N", 0.0, 0.8333, 0.4712], ["N", 1.0, 0.3333, 0.4712], ["Ga", 0.1667, 0.6667, 0.4297], ["Ga", 0.3333, 1.0, 0.4297], ["Ga", 0.1667, 0.1667, 0.4297], ["Ga", 0.3333, 0.5, 0.4297], ["Ga", 0.5, 0.8333, 0.4297], ["Ga", 0.5, 0.3333, 0.4297], ["Ga", 0.6667, 0.6667, 0.4297], ["Ga", 0.8333, 1.0, 0.4297], ["Ga", 0.6667, 0.1667, 0.4297], ["Ga", 0.8333, 0.5, 0.4297], ["Ga", 0.0, 0.8333, 0.4297], ["Ga", 1.0, 0.3333, 0.4297], ["N", 0.0, 0.5, 0.4162], ["N", 0.1667, 0.8333, 0.4162], ["N", 0.0, 0.0, 0.4162], ["N", 0.1667, 0.3333, 0.4162], ["N", 0.3333, 0.6667, 0.4162], ["N", 0.3333, 0.1667, 0.4162], ["N", 0.5, 0.5, 0.4162], ["N", 0.6667, 0.8333, 0.4162], ["N", 0.5, 0.0, 0.4162], ["N", 0.6667, 0.3333, 0.4162], ["N", 0.8333, 0.6667, 0.4162], ["N", 0.8333, 0.1667, 0.4162], ["Ga", 0.0, 0.5, 0.3747], ["Ga", 0.1667, 0.8333, 0.3747], ["Ga", 0.0, 0.0, 0.3747], ["Ga", 0.1667, 0.3333, 0.3747], ["Ga", 0.3333, 0.6667, 0.3747], ["Ga", 0.3333, 0.1667, 0.3747], ["Ga", 0.5, 0.5, 0.3747], ["Ga", 0.6667, 0.8333, 0.3747], ["Ga", 0.5, 0.0, 0.3747], ["Ga", 0.6667, 0.3333, 0.3747], ["Ga", 0.8333, 0.6667, 0.3747], ["Ga", 0.8333, 0.1667, 0.3747], ["N", 0.1667, 0.6667, 0.3611], ["N", 0.3333, 1.0, 0.3611], ["N", 0.1667, 0.1667, 0.3611], ["N", 0.3333, 0.5, 0.3611], ["N", 0.5, 0.8333, 0.3611], ["N", 0.5, 0.3333, 0.3611], ["N", 0.6667, 0.6667, 0.3611], ["N", 0.8333, 1.0, 0.3611], ["N", 0.6667, 0.1667, 0.3611], ["N", 0.8333, 0.5, 0.3611], ["N", 0.0, 0.8333, 0.3611], ["N", 1.0, 0.3333, 0.3611], ["H", 0.3333, 1.0, 0.3395], ["H", 0.1667, 0.1667, 0.3395], ["H", 0.3333, 0.5, 0.3395], ["H", 0.5, 0.8333, 0.3395], ["H", 0.6667, 0.6667, 0.3395], ["H", 0.6667, 0.1667, 0.3395], ["H", 0.8333, 0.5, 0.3395], ["H", 0.0, 0.8333, 0.3395], ["H", 1.0, 0.3333, 0.3395], ["Ga", 0.9981, 0.4941, 0.9989], ["Ga", 0.1647, 0.8368, 0.9999], ["Ga", 0.9978, 0.9994, 0.001], ["Ga", 0.1678, 0.3318, 0.9988], ["Ga", 0.3362, 0.6623, 0.9991], ["Ga", 0.3397, 0.1696, 0.9961], ["Ga", 0.5054, 0.499, 0.0052], ["Ga", 0.6665, 0.8298, 0.9998], ["Ga", 0.4953, 0.9936, 0.0001], ["Ga", 0.6691, 0.3336, 0.001], ["Ga", 0.8389, 0.6707, 0.9976], ["Ga", 0.828, 0.16, 0.0006], ["N", 0.1675, 0.6657, 0.011], ["N", 0.3342, 0.0022, 0.0128], ["N", 0.1709, 0.1666, 0.0119], ["N", 0.3327, 0.4968, 0.0141], ["N", 0.4984, 0.8285, 0.0137], ["N", 0.5011, 0.3288, 0.0147], ["N", 0.6741, 0.6707, 0.0146], ["N", 0.8298, 0.9964, 0.014], ["N", 0.6619, 0.1622, 0.0138], ["N", 0.8373, 0.5022, 0.0132], ["N", 0.002, 0.8361, 0.0145], ["N", 0.9984, 0.3276, 0.0134], ["Ga", 0.1668, 0.6666, 0.054], ["Ga", 0.3337, 0.0013, 0.0543], ["Ga", 0.1683, 0.167, 0.054], ["Ga", 0.3322, 0.4994, 0.0553], ["Ga", 0.5, 0.8325, 0.0549], ["Ga", 0.4996, 0.331, 0.0555], ["Ga", 0.6695, 0.6688, 0.0554], ["Ga", 0.8327, 0.9994, 0.0552], ["Ga", 0.6658, 0.1659, 0.055], ["Ga", 0.8342, 0.5012, 0.0545], ["Ga", 0.9999, 0.8333, 0.0551], ["Ga", 0.9999, 0.3325, 0.0547], ["N", 0.0, 0.5, 0.0686], ["N", 0.1667, 0.8333, 0.0686], ["N", 0.0, 0.0, 0.0686], ["N", 0.1667, 0.3333, 0.0686], ["N", 0.3333, 0.6667, 0.0686], ["N", 0.3333, 0.1667, 0.0686], ["N", 0.5, 0.5, 0.0686], ["N", 0.6667, 0.8333, 0.0686], ["N", 0.5, 0.0, 0.0686], ["N", 0.6667, 0.3333, 0.0686], ["N", 0.8333, 0.6667, 0.0686], ["N", 0.8333, 0.1667, 0.0686], ["Ga", 0.0, 0.5, 0.1101], ["Ga", 0.1667, 0.8333, 0.1101], ["Ga", 0.0, 0.0, 0.1101], ["Ga", 0.1667, 0.3333, 0.1101], ["Ga", 0.3333, 0.6667, 0.1101], ["Ga", 0.3333, 0.1667, 0.1101], ["Ga", 0.5, 0.5, 0.1101], ["Ga", 0.6667, 0.8333, 0.1101], ["Ga", 0.5, 0.0, 0.1101], ["Ga", 0.6667, 0.3333, 0.1101], ["Ga", 0.8333, 0.6667, 0.1101], ["Ga", 0.8333, 0.1667, 0.1101], ["N", 0.1667, 0.6667, 0.1237], ["N", 0.3333, 1.0, 0.1237], ["N", 0.1667, 0.1667, 0.1237], ["N", 0.3333, 0.5, 0.1237], ["N", 0.5, 0.8333, 0.1237], ["N", 0.5, 0.3333, 0.1237], ["N", 0.6667, 0.6667, 0.1237], ["N", 0.8333, 1.0, 0.1237], ["N", 0.6667, 0.1667, 0.1237], ["N", 0.8333, 0.5, 0.1237], ["N", 0.0, 0.8333, 0.1237], ["N", 1.0, 0.3333, 0.1237], ["Ga", 0.1667, 0.6667, 0.1652], ["Ga", 0.3333, 1.0, 0.1652], ["Ga", 0.1667, 0.1667, 0.1652], ["Ga", 0.3333, 0.5, 0.1652], ["Ga", 0.5, 0.8333, 0.1652], ["Ga", 0.5, 0.3333, 0.1652], ["Ga", 0.6667, 0.6667, 0.1652], ["Ga", 0.8333, 1.0, 0.1652], ["Ga", 0.6667, 0.1667, 0.1652], ["Ga", 0.8333, 0.5, 0.1652], ["Ga", 0.0, 0.8333, 0.1652], ["Ga", 1.0, 0.3333, 0.1652], ["N", 0.0, 0.5, 0.1788], ["N", 0.1667, 0.8333, 0.1788], ["N", 0.0, 0.0, 0.1788], ["N", 0.1667, 0.3333, 0.1788], ["N", 0.3333, 0.6667, 0.1788], ["N", 0.3333, 0.1667, 0.1788], ["N", 0.5, 0.5, 0.1788], ["N", 0.6667, 0.8333, 0.1788], ["N", 0.5, 0.0, 0.1788], ["N", 0.6667, 0.3333, 0.1788], ["N", 0.8333, 0.6667, 0.1788], ["N", 0.8333, 0.1667, 0.1788], ["Ga", 0.0, 0.5, 0.2203], ["Ga", 0.1667, 0.8333, 0.2203], ["Ga", 0.0, 0.0, 0.2203], ["Ga", 0.1667, 0.3333, 0.2203], ["Ga", 0.3333, 0.6667, 0.2203], ["Ga", 0.3333, 0.1667, 0.2203], ["Ga", 0.5, 0.5, 0.2203], ["Ga", 0.6667, 0.8333, 0.2203], ["Ga", 0.5, 0.0, 0.2203], ["Ga", 0.6667, 0.3333, 0.2203], ["Ga", 0.8333, 0.6667, 0.2203], ["Ga", 0.8333, 0.1667, 0.2203], ["N", 0.1667, 0.6667, 0.2339], ["N", 0.3333, 1.0, 0.2339], ["N", 0.1667, 0.1667, 0.2339], ["N", 0.3333, 0.5, 0.2339], ["N", 0.5, 0.8333, 0.2339], ["N", 0.5, 0.3333, 0.2339], ["N", 0.6667, 0.6667, 0.2339], ["N", 0.8333, 1.0, 0.2339], ["N", 0.6667, 0.1667, 0.2339], ["N", 0.8333, 0.5, 0.2339], ["N", 0.0, 0.8333, 0.2339], ["N", 1.0, 0.3333, 0.2339], ["H", 0.3333, 1.0, 0.2555], ["H", 0.1667, 0.1667, 0.2555], ["H", 0.3333, 0.5, 0.2555], ["H", 0.5, 0.8333, 0.2555], ["H", 0.6667, 0.6667, 0.2555], ["H", 0.6667, 0.1667, 0.2555], ["H", 0.8333, 0.5, 0.2555], ["H", 0.0, 0.8333, 0.2555], ["H", 1.0, 0.3333, 0.2555], ["O", 0.9342, 0.826, 0.7289], ["Ga", 0.5122, 0.5381, 0.8792], ["O", 0.6751, 0.8818, 0.6331], ["O", 0.9584, 0.7779, 0.9063], ["O", 0.383, 0.9898, 0.9114], ["Ga", 0.6354, 0.9844, 0.9425], ["Ga", 0.8609, 0.0688, 0.8394], ["O", 0.6728, 0.842, 0.7331], ["Ga", 0.3495, 0.4727, 0.6473], ["O", 0.9661, 0.6109, 0.7442], ["O", 0.9546, 0.4941, 0.8092], ["Ga", 0.4001, 0.9074, 0.7522], ["Ga", 0.3441, 0.6663, 0.704], ["Ga", 0.5723, 0.2121, 0.7803], ["O", 0.3097, 0.3368, 0.6742], ["O", 0.6842, 0.3483, 0.962], ["O", 0.702, 0.3709, 0.7624], ["Ga", 0.0656, 0.8059, 0.749], ["Ga", 0.1661, 0.5022, 0.9405], ["Ga", 0.2844, 0.0634, 0.7097], ["O", 0.5467, 0.3362, 0.8036], ["Ga", 0.6885, 0.5148, 0.6514], ["Ga", 0.3095, 0.9963, 0.6515], ["O", 0.1479, 0.3664, 0.721], ["O", 0.3823, 0.2118, 0.9576], ["O", 0.9086, 0.9617, 0.8113], ["O", 0.7852, 0.1399, 0.9622], ["O", 0.2103, 0.5851, 0.6782], ["O", 0.8361, 0.6789, 0.6347], ["O", 0.9155, 0.3782, 0.6868], ["O", 0.752, 0.4513, 0.859], ["Ga", 0.9154, 0.8, 0.8083], ["O", 0.4442, 0.951, 0.6329], ["O", 0.6909, 0.5797, 0.7414], ["Ga", 0.8148, 0.0909, 0.8958], ["O", 0.9411, 0.7562, 0.8449], ["O", 0.1864, 0.4782, 0.7829], ["Ga", 0.9972, 0.6288, 0.9069], ["O", 0.0644, 0.6279, 0.8704], ["Ga", 0.4987, 0.8261, 0.647], ["Ga", 0.0674, 0.3219, 0.8783], ["Ga", 0.8912, 0.4662, 0.7704], ["Ga", 0.9234, 0.5761, 0.8429], ["O", 0.7233, 0.1089, 0.6749], ["O", 0.9953, 0.4504, 0.9602], ["O", 0.9885, 0.6918, 0.6844], ["O", 0.8574, 0.1777, 0.6306], ["Ga", 0.7546, 0.122, 0.7522], ["O", 0.6512, 0.9438, 0.8393], ["O", 0.1221, 0.214, 0.8604], ["Ga", 0.2702, 0.0028, 0.8019], ["Ga", 0.5828, 0.3362, 0.8416], ["O", 0.9771, 0.2187, 0.812], ["O", 0.4695, 0.9462, 0.9609], ["Ga", 0.2766, 0.214, 0.8533], ["O", 0.0092, 0.162, 0.6741], ["O", 0.8809, 0.7058, 0.9606], ["O", 0.1532, 0.0646, 0.9228], ["O", 0.5452, 0.5159, 0.9676], ["Ga", 0.82, 0.3177, 0.9431], ["O", 0.687, 0.3468, 0.6367], ["O", 0.3822, 0.6476, 0.6324], ["O", 0.9746, 0.4778, 0.6359], ["Ga", 0.0402, 0.5642, 0.6712], ["O", 0.1086, 0.1742, 0.7642], ["O", 0.2273, 0.1302, 0.8167], ["Ga", 0.1651, 0.1694, 0.6545], ["Ga", 0.0707, 0.124, 0.8001], ["O", 0.301, 0.0931, 0.8747], ["O", 0.3944, 0.9928, 0.8268], ["O", 0.4228, 0.8183, 0.7876], ["O", 0.1764, 0.8833, 0.9615], ["Ga", 0.5639, 0.8164, 0.8711], ["O", 0.6733, 0.7087, 0.8713], ["O", 0.1754, 0.4766, 0.902], ["Ga", 0.8134, 0.2909, 0.6529], ["O", 0.8516, 0.4469, 0.9122], ["O", 0.4967, 0.5827, 0.7722], ["O", 0.4833, 0.8296, 0.6856], ["O", 0.1637, 0.0135, 0.6779], ["O", 0.7158, 0.179, 0.9147], ["O", 0.4294, 0.5582, 0.7119], ["O", 0.3111, 0.1471, 0.6331], ["Ga", 0.3004, 0.8587, 0.9387], ["O", 0.7966, 0.6212, 0.7983], ["O", 0.3436, 0.2281, 0.7271], ["Ga", 0.5814, 0.656, 0.7361], ["Ga", 0.4055, 0.006, 0.8689], ["Ga", 0.0127, 0.8707, 0.943], ["Ga", 0.8659, 0.8084, 0.8757], ["Ga", 0.244, 0.6271, 0.8731], ["O", 0.5779, 0.1843, 0.8612], ["O", 0.9115, 0.3121, 0.7586], ["O", 0.418, 0.6295, 0.8698], ["O", 0.2409, 0.9038, 0.7327], ["O", 0.9981, 0.0013, 0.6334], ["O", 0.3884, 0.8285, 0.8691], ["O", 0.5052, 0.5241, 0.9176], ["Ga", 0.6911, 0.3051, 0.8911], ["Ga", 0.8394, 0.6258, 0.7138], ["O", 0.636, 0.8198, 0.9599], ["O", 0.3414, 0.6287, 0.9589], ["O", 0.415, 0.05, 0.6855], ["O", 0.3388, 0.7183, 0.7407], ["O", 0.1681, 0.6815, 0.9261], ["Ga", 0.844, 0.0245, 0.6539], ["Ga", 0.0821, 0.1656, 0.9393], ["O", 0.6482, 0.9228, 0.9057], ["O", 0.5248, 0.5003, 0.6337], ["O", 0.8727, 0.1053, 0.726], ["O", 0.574, 0.0407, 0.7342], ["Ga", 0.0659, 0.4117, 0.8155], ["Ga", 0.5131, 0.639, 0.9463], ["Ga", 0.8436, 0.9218, 0.7162], ["O", 0.8735, 0.2145, 0.8646], ["O", 0.9767, 0.004, 0.962], ["Ga", 0.5628, 0.022, 0.6947], ["O", 0.5287, 0.2963, 0.9096], ["O", 0.6983, 0.5222, 0.6888], ["O", 0.8731, 0.9778, 0.8726], ["Ga", 0.3155, 0.361, 0.7121], ["O", 0.147, 0.8409, 0.6363], ["O", 0.0923, 0.8629, 0.7878], ["Ga", 0.0876, 0.3222, 0.7578], ["Ga", 0.3417, 0.1324, 0.9159], ["Ga", 0.9795, 0.2623, 0.7004], ["O", 0.1534, 0.4695, 0.8484], ["Ga", 0.3622, 0.6347, 0.7745], ["Ga", 0.5342, 0.9568, 0.8133], ["O", 0.6625, 0.1063, 0.7884], ["Ga", 0.6413, 0.5048, 0.7776], ["Ga", 0.5436, 0.3786, 0.9445], ["O", 0.1689, 0.3354, 0.959], ["O", 0.3994, 0.0608, 0.7726], ["Ga", 0.9844, 0.8345, 0.6592], ["O", 0.9823, 0.2073, 0.9142], ["O", 0.453, 0.3823, 0.8558], ["O", 0.1939, 0.3299, 0.6297], ["O", 0.8487, 0.8822, 0.6782]]}, "structure_after_r2scan": {"lattice_angstrom": [[9.567, 5.524, 0.0], [-9.567, 5.524, 0.0], [0.0, 0.0, 47.159]], "sites_fractional": [["Ga", 0.9983, 0.4997, 0.5975], ["Ga", 0.1637, 0.8334, 0.597], ["Ga", 0.001, 0.0003, 0.5943], ["Ga", 0.1651, 0.3314, 0.5919], ["Ga", 0.3359, 0.662, 0.5943], ["Ga", 0.3303, 0.167, 0.5946], ["Ga", 0.5062, 0.5017, 0.5941], ["Ga", 0.6699, 0.839, 0.5949], ["Ga", 0.4934, 0.9965, 0.5946], ["Ga", 0.6681, 0.3337, 0.5964], ["Ga", 0.836, 0.6708, 0.5957], ["Ga", 0.8358, 0.1679, 0.5927], ["N", 0.1679, 0.6666, 0.5837], ["N", 0.3293, 0.9987, 0.5814], ["N", 0.165, 0.1644, 0.5799], ["N", 0.3374, 0.4988, 0.5804], ["N", 0.4996, 0.8328, 0.5813], ["N", 0.5017, 0.332, 0.5819], ["N", 0.6695, 0.6715, 0.5817], ["N", 0.8354, 0.0009, 0.5804], ["N", 0.6632, 0.1649, 0.5823], ["N", 0.8331, 0.5014, 0.5821], ["N", 0.0007, 0.8334, 0.5813], ["N", 0.0011, 0.3384, 0.5805], ["Ga", 0.1662, 0.6666, 0.541], ["Ga", 0.3322, 0.9994, 0.5402], ["Ga", 0.1664, 0.1658, 0.5393], ["Ga", 0.3343, 0.5001, 0.5394], ["Ga", 0.5002, 0.8334, 0.5399], ["Ga", 0.5004, 0.3328, 0.5402], ["Ga", 0.6676, 0.6678, 0.5401], ["Ga", 0.8338, 0.9998, 0.5395], ["Ga", 0.6656, 0.1667, 0.5403], ["Ga", 0.8335, 0.5003, 0.5406], ["Ga", 0.0002, 0.8332, 0.5401], ["Ga", 0.0003, 0.335, 0.5396], ["N", 0.0, 0.5, 0.5263], ["N", 0.1667, 0.8333, 0.5263], ["N", 0.0, 0.0, 0.5263], ["N", 0.1667, 0.3333, 0.5263], ["N", 0.3333, 0.6667, 0.5263], ["N", 0.3333, 0.1667, 0.5263], ["N", 0.5, 0.5, 0.5263], ["N", 0.6667, 0.8333, 0.5263], ["N", 0.5, 0.0, 0.5263], ["N", 0.6667, 0.3333, 0.5263], ["N", 0.8333, 0.6667, 0.5263], ["N", 0.8333, 0.1667, 0.5263], ["Ga", 0.0, 0.5, 0.4848], ["Ga", 0.1667, 0.8333, 0.4848], ["Ga", 0.0, 0.0, 0.4848], ["Ga", 0.1667, 0.3333, 0.4848], ["Ga", 0.3333, 0.6667, 0.4848], ["Ga", 0.3333, 0.1667, 0.4848], ["Ga", 0.5, 0.5, 0.4848], ["Ga", 0.6667, 0.8333, 0.4848], ["Ga", 0.5, 0.0, 0.4848], ["Ga", 0.6667, 0.3333, 0.4848], ["Ga", 0.8333, 0.6667, 0.4848], ["Ga", 0.8333, 0.1667, 0.4848], ["N", 0.1667, 0.6667, 0.4712], ["N", 0.3333, 1.0, 0.4712], ["N", 0.1667, 0.1667, 0.4712], ["N", 0.3333, 0.5, 0.4712], ["N", 0.5, 0.8333, 0.4712], ["N", 0.5, 0.3333, 0.4712], ["N", 0.6667, 0.6667, 0.4712], ["N", 0.8333, 1.0, 0.4712], ["N", 0.6667, 0.1667, 0.4712], ["N", 0.8333, 0.5, 0.4712], ["N", 0.0, 0.8333, 0.4712], ["N", 1.0, 0.3333, 0.4712], ["Ga", 0.1667, 0.6667, 0.4297], ["Ga", 0.3333, 1.0, 0.4297], ["Ga", 0.1667, 0.1667, 0.4297], ["Ga", 0.3333, 0.5, 0.4297], ["Ga", 0.5, 0.8333, 0.4297], ["Ga", 0.5, 0.3333, 0.4297], ["Ga", 0.6667, 0.6667, 0.4297], ["Ga", 0.8333, 1.0, 0.4297], ["Ga", 0.6667, 0.1667, 0.4297], ["Ga", 0.8333, 0.5, 0.4297], ["Ga", 0.0, 0.8333, 0.4297], ["Ga", 1.0, 0.3333, 0.4297], ["N", 0.0, 0.5, 0.4162], ["N", 0.1667, 0.8333, 0.4162], ["N", 0.0, 0.0, 0.4162], ["N", 0.1667, 0.3333, 0.4162], ["N", 0.3333, 0.6667, 0.4162], ["N", 0.3333, 0.1667, 0.4162], ["N", 0.5, 0.5, 0.4162], ["N", 0.6667, 0.8333, 0.4162], ["N", 0.5, 0.0, 0.4162], ["N", 0.6667, 0.3333, 0.4162], ["N", 0.8333, 0.6667, 0.4162], ["N", 0.8333, 0.1667, 0.4162], ["Ga", 0.0, 0.5, 0.3747], ["Ga", 0.1667, 0.8333, 0.3747], ["Ga", 0.0, 0.0, 0.3747], ["Ga", 0.1667, 0.3333, 0.3747], ["Ga", 0.3333, 0.6667, 0.3747], ["Ga", 0.3333, 0.1667, 0.3747], ["Ga", 0.5, 0.5, 0.3747], ["Ga", 0.6667, 0.8333, 0.3747], ["Ga", 0.5, 0.0, 0.3747], ["Ga", 0.6667, 0.3333, 0.3747], ["Ga", 0.8333, 0.6667, 0.3747], ["Ga", 0.8333, 0.1667, 0.3747], ["N", 0.1667, 0.6667, 0.3611], ["N", 0.3333, 1.0, 0.3611], ["N", 0.1667, 0.1667, 0.3611], ["N", 0.3333, 0.5, 0.3611], ["N", 0.5, 0.8333, 0.3611], ["N", 0.5, 0.3333, 0.3611], ["N", 0.6667, 0.6667, 0.3611], ["N", 0.8333, 1.0, 0.3611], ["N", 0.6667, 0.1667, 0.3611], ["N", 0.8333, 0.5, 0.3611], ["N", 0.0, 0.8333, 0.3611], ["N", 1.0, 0.3333, 0.3611], ["H", 0.3333, 1.0, 0.3395], ["H", 0.1667, 0.1667, 0.3395], ["H", 0.3333, 0.5, 0.3395], ["H", 0.5, 0.8333, 0.3395], ["H", 0.6667, 0.6667, 0.3395], ["H", 0.6667, 0.1667, 0.3395], ["H", 0.8333, 0.5, 0.3395], ["H", 0.0, 0.8333, 0.3395], ["H", 1.0, 0.3333, 0.3395], ["Ga", 0.9976, 0.4954, 0.999], ["Ga", 0.1631, 0.8388, 0.0001], ["Ga", 0.9962, 0.0013, 0.0011], ["Ga", 0.1673, 0.3338, 0.9987], ["Ga", 0.3345, 0.6645, 0.9996], ["Ga", 0.3372, 0.1688, 0.9971], ["Ga", 0.5046, 0.5004, 0.0036], ["Ga", 0.6649, 0.8301, 0.9999], ["Ga", 0.494, 0.9944, 0.0006], ["Ga", 0.6699, 0.3338, 0.0022], ["Ga", 0.8388, 0.672, 0.9978], ["Ga", 0.8269, 0.1607, 0.0004], ["N", 0.1661, 0.6675, 0.0112], ["N", 0.3332, 0.0025, 0.0133], ["N", 0.1696, 0.1681, 0.0121], ["N", 0.3331, 0.4983, 0.0138], ["N", 0.4979, 0.8298, 0.014], ["N", 0.501, 0.3312, 0.0143], ["N", 0.6721, 0.6701, 0.0142], ["N", 0.8281, 0.9971, 0.0141], ["N", 0.6614, 0.1622, 0.0141], ["N", 0.8375, 0.5038, 0.0134], ["N", 0.0006, 0.8381, 0.0146], ["N", 0.9976, 0.3284, 0.0133], ["Ga", 0.1665, 0.6669, 0.0541], ["Ga", 0.3335, 0.0011, 0.0547], ["Ga", 0.1679, 0.1672, 0.0541], ["Ga", 0.3326, 0.4995, 0.0551], ["Ga", 0.5, 0.8328, 0.0551], ["Ga", 0.4995, 0.332, 0.0554], ["Ga", 0.669, 0.6684, 0.0552], ["Ga", 0.8323, 0.9994, 0.0552], ["Ga", 0.6658, 0.1657, 0.0553], ["Ga", 0.8346, 0.5017, 0.0547], ["Ga", 0.9997, 0.8336, 0.0552], ["Ga", 0.9998, 0.3325, 0.0547], ["N", 0.0, 0.5, 0.0686], ["N", 0.1667, 0.8333, 0.0686], ["N", 0.0, 0.0, 0.0686], ["N", 0.1667, 0.3333, 0.0686], ["N", 0.3333, 0.6667, 0.0686], ["N", 0.3333, 0.1667, 0.0686], ["N", 0.5, 0.5, 0.0686], ["N", 0.6667, 0.8333, 0.0686], ["N", 0.5, 0.0, 0.0686], ["N", 0.6667, 0.3333, 0.0686], ["N", 0.8333, 0.6667, 0.0686], ["N", 0.8333, 0.1667, 0.0686], ["Ga", 0.0, 0.5, 0.1101], ["Ga", 0.1667, 0.8333, 0.1101], ["Ga", 0.0, 0.0, 0.1101], ["Ga", 0.1667, 0.3333, 0.1101], ["Ga", 0.3333, 0.6667, 0.1101], ["Ga", 0.3333, 0.1667, 0.1101], ["Ga", 0.5, 0.5, 0.1101], ["Ga", 0.6667, 0.8333, 0.1101], ["Ga", 0.5, 0.0, 0.1101], ["Ga", 0.6667, 0.3333, 0.1101], ["Ga", 0.8333, 0.6667, 0.1101], ["Ga", 0.8333, 0.1667, 0.1101], ["N", 0.1667, 0.6667, 0.1237], ["N", 0.3333, 1.0, 0.1237], ["N", 0.1667, 0.1667, 0.1237], ["N", 0.3333, 0.5, 0.1237], ["N", 0.5, 0.8333, 0.1237], ["N", 0.5, 0.3333, 0.1237], ["N", 0.6667, 0.6667, 0.1237], ["N", 0.8333, 1.0, 0.1237], ["N", 0.6667, 0.1667, 0.1237], ["N", 0.8333, 0.5, 0.1237], ["N", 0.0, 0.8333, 0.1237], ["N", 1.0, 0.3333, 0.1237], ["Ga", 0.1667, 0.6667, 0.1652], ["Ga", 0.3333, 1.0, 0.1652], ["Ga", 0.1667, 0.1667, 0.1652], ["Ga", 0.3333, 0.5, 0.1652], ["Ga", 0.5, 0.8333, 0.1652], ["Ga", 0.5, 0.3333, 0.1652], ["Ga", 0.6667, 0.6667, 0.1652], ["Ga", 0.8333, 1.0, 0.1652], ["Ga", 0.6667, 0.1667, 0.1652], ["Ga", 0.8333, 0.5, 0.1652], ["Ga", 0.0, 0.8333, 0.1652], ["Ga", 1.0, 0.3333, 0.1652], ["N", 0.0, 0.5, 0.1788], ["N", 0.1667, 0.8333, 0.1788], ["N", 0.0, 0.0, 0.1788], ["N", 0.1667, 0.3333, 0.1788], ["N", 0.3333, 0.6667, 0.1788], ["N", 0.3333, 0.1667, 0.1788], ["N", 0.5, 0.5, 0.1788], ["N", 0.6667, 0.8333, 0.1788], ["N", 0.5, 0.0, 0.1788], ["N", 0.6667, 0.3333, 0.1788], ["N", 0.8333, 0.6667, 0.1788], ["N", 0.8333, 0.1667, 0.1788], ["Ga", 0.0, 0.5, 0.2203], ["Ga", 0.1667, 0.8333, 0.2203], ["Ga", 0.0, 0.0, 0.2203], ["Ga", 0.1667, 0.3333, 0.2203], ["Ga", 0.3333, 0.6667, 0.2203], ["Ga", 0.3333, 0.1667, 0.2203], ["Ga", 0.5, 0.5, 0.2203], ["Ga", 0.6667, 0.8333, 0.2203], ["Ga", 0.5, 0.0, 0.2203], ["Ga", 0.6667, 0.3333, 0.2203], ["Ga", 0.8333, 0.6667, 0.2203], ["Ga", 0.8333, 0.1667, 0.2203], ["N", 0.1667, 0.6667, 0.2339], ["N", 0.3333, 1.0, 0.2339], ["N", 0.1667, 0.1667, 0.2339], ["N", 0.3333, 0.5, 0.2339], ["N", 0.5, 0.8333, 0.2339], ["N", 0.5, 0.3333, 0.2339], ["N", 0.6667, 0.6667, 0.2339], ["N", 0.8333, 1.0, 0.2339], ["N", 0.6667, 0.1667, 0.2339], ["N", 0.8333, 0.5, 0.2339], ["N", 0.0, 0.8333, 0.2339], ["N", 1.0, 0.3333, 0.2339], ["H", 0.3333, 1.0, 0.2555], ["H", 0.1667, 0.1667, 0.2555], ["H", 0.3333, 0.5, 0.2555], ["H", 0.5, 0.8333, 0.2555], ["H", 0.6667, 0.6667, 0.2555], ["H", 0.6667, 0.1667, 0.2555], ["H", 0.8333, 0.5, 0.2555], ["H", 0.0, 0.8333, 0.2555], ["H", 1.0, 0.3333, 0.2555], ["O", 0.9306, 0.8331, 0.7296], ["Ga", 0.4958, 0.5487, 0.8777], ["O", 0.672, 0.8825, 0.6335], ["O", 0.9533, 0.7868, 0.9068], ["O", 0.3818, 0.0043, 0.9127], ["Ga", 0.6319, 0.9821, 0.9436], ["Ga", 0.855, 0.0769, 0.8399], ["O", 0.6699, 0.8501, 0.7342], ["Ga", 0.3499, 0.473, 0.6474], ["O", 0.9593, 0.6173, 0.7448], ["O", 0.9471, 0.504, 0.8097], ["Ga", 0.3958, 0.914, 0.7531], ["Ga", 0.3384, 0.671, 0.7047], ["Ga", 0.5657, 0.2202, 0.7811], ["O", 0.305, 0.3401, 0.675], ["O", 0.6866, 0.3469, 0.9631], ["O", 0.6937, 0.3777, 0.7627], ["Ga", 0.06, 0.8121, 0.7501], ["Ga", 0.1665, 0.511, 0.9403], ["Ga", 0.2787, 0.0652, 0.7099], ["O", 0.5418, 0.3444, 0.8044], ["Ga", 0.6872, 0.515, 0.6518], ["Ga", 0.306, 0.9968, 0.6517], ["O", 0.1437, 0.3717, 0.7216], ["O", 0.3805, 0.2088, 0.9587], ["O", 0.9047, 0.9711, 0.812], ["O", 0.7827, 0.1401, 0.9619], ["O", 0.2046, 0.5954, 0.6791], ["O", 0.8333, 0.6803, 0.635], ["O", 0.9117, 0.3807, 0.687], ["O", 0.7477, 0.4595, 0.8595], ["Ga", 0.9086, 0.808, 0.809], ["O", 0.4414, 0.9518, 0.6331], ["O", 0.684, 0.5863, 0.7411], ["Ga", 0.8074, 0.1007, 0.8961], ["O", 0.9295, 0.7615, 0.8456], ["O", 0.1802, 0.4872, 0.7835], ["Ga", 0.9957, 0.6393, 0.9078], ["O", 0.0632, 0.6431, 0.8711], ["Ga", 0.4956, 0.8273, 0.6476], ["Ga", 0.0611, 0.3312, 0.8785], ["Ga", 0.8825, 0.4739, 0.7711], ["Ga", 0.9205, 0.5854, 0.8441], ["O", 0.7183, 0.1107, 0.6752], ["O", 0.9946, 0.4534, 0.9602], ["O", 0.9829, 0.6962, 0.6847], ["O", 0.8534, 0.1783, 0.6309], ["Ga", 0.7497, 0.1309, 0.7529], ["O", 0.6462, 0.9531, 0.8398], ["O", 0.1181, 0.2263, 0.8598], ["Ga", 0.2643, 0.0068, 0.8033], ["Ga", 0.5773, 0.3453, 0.8424], ["O", 0.969, 0.2262, 0.8121], ["O", 0.4663, 0.9479, 0.9614], ["Ga", 0.2711, 0.2212, 0.8541], ["O", 0.0061, 0.1659, 0.6745], ["O", 0.88, 0.7087, 0.9608], ["O", 0.149, 0.0755, 0.923], ["O", 0.5415, 0.5165, 0.9652], ["Ga", 0.8222, 0.3221, 0.9427], ["O", 0.6849, 0.3475, 0.6367], ["O", 0.3801, 0.6479, 0.633], ["O", 0.9722, 0.4799, 0.6362], ["Ga", 0.0333, 0.5676, 0.6715], ["O", 0.1077, 0.1862, 0.7656], ["O", 0.2228, 0.1357, 0.8176], ["Ga", 0.1619, 0.1717, 0.6549], ["Ga", 0.068, 0.1347, 0.8015], ["O", 0.296, 0.1017, 0.8756], ["O", 0.3863, 0.9936, 0.8284], ["O", 0.419, 0.8258, 0.7883], ["O", 0.1736, 0.8932, 0.9621], ["Ga", 0.5573, 0.824, 0.8711], ["O", 0.6647, 0.7177, 0.8735], ["O", 0.172, 0.4884, 0.9016], ["Ga", 0.8098, 0.2915, 0.6533], ["O", 0.8495, 0.4582, 0.9129], ["O", 0.4908, 0.5883, 0.7726], ["O", 0.4808, 0.8324, 0.6862], ["O", 0.1586, 0.0151, 0.678], ["O", 0.7122, 0.1909, 0.9144], ["O", 0.4241, 0.5628, 0.7124], ["O", 0.3074, 0.1472, 0.6333], ["Ga", 0.2977, 0.8691, 0.9393], ["O", 0.7887, 0.632, 0.7978], ["O", 0.336, 0.2294, 0.7273], ["Ga", 0.5755, 0.6641, 0.7366], ["Ga", 0.402, 0.0153, 0.8706], ["Ga", 0.0078, 0.8759, 0.9435], ["Ga", 0.858, 0.8163, 0.8767], ["Ga", 0.2409, 0.6363, 0.8723], ["O", 0.5715, 0.194, 0.8623], ["O", 0.905, 0.3204, 0.7593], ["O", 0.4118, 0.6405, 0.8616], ["O", 0.2358, 0.9084, 0.7336], ["O", 0.9942, 0.0025, 0.6338], ["O", 0.384, 0.8375, 0.8729], ["O", 0.4556, 0.5363, 0.9147], ["Ga", 0.6881, 0.3187, 0.8918], ["Ga", 0.8342, 0.6303, 0.7144], ["O", 0.6324, 0.8194, 0.96], ["O", 0.3363, 0.6337, 0.9599], ["O", 0.4089, 0.0496, 0.686], ["O", 0.3368, 0.7249, 0.7414], ["O", 0.164, 0.6911, 0.9275], ["Ga", 0.8405, 0.0263, 0.6543], ["Ga", 0.0738, 0.1717, 0.9395], ["O", 0.6425, 0.9317, 0.9061], ["O", 0.5237, 0.5001, 0.6339], ["O", 0.8687, 0.1125, 0.7269], ["O", 0.5692, 0.0471, 0.7347], ["Ga", 0.0561, 0.4185, 0.8155], ["Ga", 0.5038, 0.6414, 0.9455], ["Ga", 0.84, 0.9286, 0.717], ["O", 0.8674, 0.2222, 0.8647], ["O", 0.9713, 0.0082, 0.9621], ["Ga", 0.5583, 0.0243, 0.6952], ["O", 0.5261, 0.3132, 0.9105], ["O", 0.6976, 0.5185, 0.6891], ["O", 0.8687, 0.9872, 0.8732], ["Ga", 0.3105, 0.3651, 0.7129], ["O", 0.144, 0.8422, 0.6364], ["O", 0.0864, 0.8675, 0.7889], ["Ga", 0.0817, 0.3302, 0.7585], ["Ga", 0.3366, 0.1436, 0.9166], ["Ga", 0.9771, 0.2667, 0.7009], ["O", 0.137, 0.4766, 0.8488], ["Ga", 0.3575, 0.6422, 0.7757], ["Ga", 0.5293, 0.9654, 0.8139], ["O", 0.6565, 0.1143, 0.7889], ["Ga", 0.6333, 0.5134, 0.7778], ["Ga", 0.5448, 0.3697, 0.9473], ["O", 0.1669, 0.3404, 0.959], ["O", 0.394, 0.066, 0.774], ["Ga", 0.9808, 0.8379, 0.6597], ["O", 0.9761, 0.2181, 0.9146], ["O", 0.4462, 0.3899, 0.856], ["O", 0.194, 0.3304, 0.6297], ["O", 0.8437, 0.8858, 0.679]]}, "definitions": "The barrier for holes is the channel's valence edge less the insulator's, and that for electrons is the insulator's conduction edge less the channel's. By our own rule, the glass's valence edge passes over one filled level for every 20 anions, which in oxides usually puts it 0.2 to 0.7 eV under the highest, and with nitrogen can put it further. Its conduction edge passes over up to as many empty levels that are spread over fewer than ten atoms.", "notes_on_the_results": {"known_limit": "Against 12 measured cases on GaN and SiC, ten of this method's conduction edges were within about 0.8 eV, as often high as low. MgO's was about 3 eV too low, and that of an oxide of Al and Ti 1.5 eV too high. So a change in the barrier for electrons between insulators was no better than predicting none. "}, "run_times": ["r²SCAN and HSE06 on the channel's crystal (4 atoms): 11 s on 16 vCPUs (Intel Xeon).", "melt, quench and vibrations of the glass with PET-MAD, 6 runs (125 atoms): 2,142 to 2,286 s each on 4 vCPUs (AMD EPYC).", "r²SCAN relaxation of the glass in the DFT code, 6 runs (125 atoms): 135 to 645 s each on 16 vCPUs (AMD EPYC, Intel Xeon).", "levels of the glass in the DFT code, once with HSE06 and twice with dielectric-dependent PBE0, 6 runs (125 atoms): 434 to 827 s each on 16 vCPUs (AMD EPYC).", "melt and quench of the insulator on the channel with PET-MAD, 10 runs (307 atoms): 1,399 to 2,267 s each on 16 vCPUs (AMD EPYC).", "r²SCAN relaxation of the stack in the DFT code, 10 runs (397 atoms): 241 to 685 s each on 16 vCPUs (AMD EPYC, Intel Xeon)."]}